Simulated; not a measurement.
{"formula": "Na2NpO2Cl4", "space_group": "C2/m", "property": "effective masses", "method": {"name": "r²SCAN without spin–orbit coupling or phonons, as the bare bands' conductivity masses, averaged over each edge's carriers at 300 K", "program": "The DFT code and BoltzTraP2 26.3.1"}, "notes": ["A carrier's mass is the harmonic mean over directions.", "The distance to the next band is the least at one k-point, among the states within 0.1 eV of the edge.", "A density-of-states mass is that of one band with both spins which would hold as many carriers.", "The moments are held in their order, which a real crystal may have lost at 300 K. Another order, even of nearly the same energy, can halve or double a heavy mass.", "Values are capped at 50 mₑ. A heavier mass is only rough, and the interpolation's noise can make it far too light.", "In reality an actinide's 5f bands are much changed by spin–orbit coupling and by correlation, which are left out, so the figures for any edge that is made of them are only a rough guide.", "Coordinates of k are in the reciprocal axes of the conventional cell.", "The remaining notes are on the crystal's structure and ground state.", "A partly filled 5f shell has several states in r²SCAN, and a calculation can end in one that is up to 0.1 eV per atom above the lowest, with another gap and another ranking of the magnetic orders.", "The ground state's moments on neptunium are the spins alone, without the orbital moments that spin–orbit coupling brings. The real moments on neptunium, and their order, may be quite different, or they may vanish.", "r²SCAN puts the filled 5f levels of neptunium too high and the empty ones too low, so the real gap may be much wider than r²SCAN's, as it was by 1.5 to 2 eV in our tests of three dioxides.", "With spin–orbit coupling a gap in r²SCAN is usually too narrow, so it needn't be nearer the real one than the gap without.", "r²SCAN can choose the wrong magnetic order, or give one to a crystal that really has none."], "caution": "Some of these results are doubtful; see the notes after them.", "structure": {"cell": {"a": 11.926, "b": 7.256, "c": 4.81, "beta": 93.69}, "sites": [["Na", "4i", 0.317, 0, 0.2633], ["Np", "2a", 0, 0, 0], ["O", "4i", 0.0901, 0, 0.7288], ["Cl", "8j", 0.1324, 0.2667, 0.2254]], "relaxed_in": "r²SCAN", "starting_structure": "a calculated one from the Alexandria database"}, "values": {"electron_mass_mₑ": 6.9, "electron_masses_by_direction_mₑ": {"along b": 2.5, "at 18° from [101]": 36, "at 28° from [10−1]": "over 50"}, "electron_density_of_states_mass_mₑ": 13, "effective_density_of_conduction_states_at_300_K_per_cm3": 1.2e+21, "conduction_bottom_at": "zone-boundary point k = (0.5, 0.5, −0.5)", "distance_to_the_next_conduction_band_of_its_spin_eV": 0.01, "distance_to_the_conduction_bottom_of_the_other_spin_eV": 0.5, "hole_mass_mₑ": "over 50", "hole_masses_by_direction_mₑ": {"along c": "over 50", "along b": "over 50", "normal to the bc plane": "over 50"}, "hole_density_of_states_mass_mₑ": 27, "effective_density_of_valence_states_at_300_K_per_cm3": 3.6e+21, "valence_top_at": "zone-boundary point k = (0.5, 0.5, 0)", "distance_to_the_next_valence_band_of_its_spin_eV": 0.86, "distance_to_the_valence_top_of_the_other_spin_eV": 0.84}, "ground_state": {"method": "r²SCAN", "program": "dft", "energy_above_hull_meV_per_atom": 35, "magnetic_order": "ferromagnetic", "kind_of_order_is_decided_in_this_method": false}, "notes_on_the_results": {"notes": ["The conduction band comes within 0.02 eV of its bottom at the zone-boundary point k = (0.5, 0.5, 0) too.", "Electrons, whose edge lies at the zone-boundary point k = (0.5, 0.5, −0.5): 2.47 mₑ along b, 35.5 at 18° from [101] and over 530 at 28° from [10−1], with a harmonic mean of 6.90. Their band comes within 0.02 eV of that edge at the zone-boundary point k = (0.5, 0.5, 0), where the gap counts as direct. Their density-of-states mass, that of one band with both spins which would hold as many carriers as all their valleys do, is 13.3 mₑ. At the edge's own wavevector, the next band of its spin lies 0.14 eV higher. Among the states within 0.1 eV of the edge, that vertical distance falls to about 0.01 eV. The other spin's edge lies about 0.50 eV higher.", "Holes, whose edge lies at the zone-boundary point k = (0.5, 0.5, 0): 400 mₑ along c, 1000 along b and 6800 normal to the bc plane, with a harmonic mean of 840. Their density-of-states mass, that of one band with both spins which would hold as many carriers as all their valleys do, is 27.2 mₑ. At the edge's own wavevector, the next band of its spin lies 1.14 eV lower. Among the states within 0.1 eV of the edge, that vertical distance falls to about 0.86 eV. The other spin's edge lies about 0.84 eV lower.", "HSE06 puts the conduction bottom at zone-boundary point k = (0.5, 0.5, 0), so the electrons' masses may differ from these.", "HSE06 puts the valence top at zone-boundary point k = (0, 0, 0.5), so the holes' masses may differ from these.", "The gap of these bands, 1.21 eV, is well under HSE06's, 3.40, so their edges may be other states than the real ones, or have other shapes.", "The remaining notes are on the crystal's structure and ground state.", "The magnetic order is undecided, since the lowest states are too close to rank with confidence.", "The gap depends on the order: in r²SCAN and on the same k-points, another state, with opposed spins and no net moment, has a gap that is 0.08 eV wider."], "on_the_method": {"known_error": "We have no test on magnets or on bands as narrow as its electrons' and holes', whose masses depend strongly on the functional, and whose real carriers often hop as small polarons."}}, "run_times": {"this_property": ["r²SCAN single point with band energies, 6 runs (9 atoms, 256 k-points, spin-polarised): from 18 s (bands at 2 k-points) to 53 s (bands at 307 k-points) on 16 vCPUs, summing to 3.6 min.", "BoltzTraP2, band interpolation and Boltzmann transport (9 atoms, 3 bands, 384 irreducible k-points): 4 s on 4 vCPUs (Intel Xeon).", "Together these used 58 vCPU-minutes."]}}